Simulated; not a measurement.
{"formula": "BiAsSe3", "space_group": "P2_1/m", "property": "Seebeck coefficient against doping and temperature", "of": {"carriers": "electrons"}, "method": {"name": "Boltzmann equation at a constant relaxation time, on r²SCAN's bands with spin–orbit coupling and without rVV10", "program": "The DFT code and BoltzTraP2 26.3.1", "known_error": "In our tests on 18 doped crystals with gaps under 1 eV in r²SCAN, it missed 76 measured coefficients by 24 μV/K in the median, and nine in ten by under 100. Our checks add no k-points between the lines that a note describes, so a value can occasionally be off by several times what they show, above all where many bands cross near an edge, as in a supercell."}, "notes": ["Each mass is that of one parabolic band with as many electrons and the same conductivity or Seebeck coefficient. Those are of the electrons alone, and count the undoped crystal's own among them.", "The values without an axis are for grains of all orientations side by side. In so low a symmetry the axes are the conductivity's principal ones, which are found anew at each doping and temperature.", "While one sign of carrier conducts, the coefficient depends on how the relaxation time changes with energy, and not on its length. The second set of values has scattering in proportion to the density of states, which in doped crystals missed measurements by more, nearly always falling short, and sometimes had the wrong sign.", "The highest power factor is sought among the dopings of 10¹⁷ to 10²¹ per cm³ that give the coefficient the carriers' own sign, and leave the Fermi level within 0.5 eV of the gap.", "Doping only moves the Fermi level in the static crystal's bands, which is crude at 10²¹ per cm³. Phonon drag and polarons are left out, and whether the crystal can be so doped or so heated isn't calculated.", "The remaining notes are on the crystal's structure and ground state.", "The ground state's two gaps alone don't show whether spin–orbit coupling has inverted the bands.", "Without spin–orbit coupling, the gap in r²SCAN+rVV10 of a compound of Pb, Bi or Po can be far wider than the real one, as it is in PbTe and Bi₂Te₃.", "With spin–orbit coupling a gap in r²SCAN+rVV10 is usually too narrow, unless the bands are inverted, so it needn't be nearer the real one than the gap without."], "caution": "Some of these results are doubtful; see the notes after them.", "structure": {"cell": {"a": 6.305, "b": 3.93, "c": 10.842, "beta": 96.2}, "sites": [["Bi", "2e", 0.1861, 0.25, 0.1335], ["As", "2e", 0.2596, 0.25, 0.4812], ["Se", "2e", 0.577, 0.25, 0.3692], ["Se", "2e", 0.7568, 0.25, 0.055], ["Se", "2e", 0.9303, 0.25, 0.6738]], "relaxed_in": "r²SCAN+rVV10", "starting_structure": "a calculated one from the Alexandria database"}, "values": {"net_doping_per_cm3": [1e+18, 1e+19, 1e+20, 1e+21], "seebeck_coefficient_microvolt_per_K": {"300 K": [-263, -226, -121, -25], "600 K": [26, -113, -184, -51], "900 K": [27, -6, -169, -75]}, "seebeck_coefficient_with_scattering_by_density_of_states_microvolt_per_K": {"300 K": [-217, -117, -24, -8], "600 K": [39, -42, -85, -25], "900 K": [31, 16, -78, -42]}, "seebeck_coefficient_by_axis_microvolt_per_K": {"best conducting": {"300 K": [-293, -209, -101, -32], "600 K": [1, -127, -167, -60], "900 K": [36, 3, -153, -82]}, "second": {"300 K": [-145, -208, -166, -16], "600 K": [139, -64, -224, -40], "900 K": [64, 4, -222, -65]}, "third": {"300 K": [-339, -315, -105, -26], "600 K": [-103, -144, -158, -54], "900 K": [-47, -40, -102, -82]}}, "conductivity_over_relaxation_time_1e18_per_ohm_m_s": {"300 K": [0.1, 0.71, 4.8, 32], "600 K": [0.93, 1.0, 4.4, 31], "900 K": [2.9, 2.9, 4.6, 29]}, "conductivity_over_relaxation_time_by_axis_1e18_per_ohm_m_s": {"best conducting": {"300 K": [0.19, 1.3, 7.6, 44], "600 K": [1.3, 1.5, 6.5, 42], "900 K": [4.1, 4.1, 6.5, 40]}, "second": {"300 K": [0.077, 0.45, 4.2, 39], "600 K": [0.91, 0.84, 4.4, 37], "900 K": [2.7, 2.6, 4.9, 35]}, "third": {"300 K": [0.044, 0.34, 2.6, 13], "600 K": [0.54, 0.65, 2.2, 13], "900 K": [1.9, 1.9, 2.4, 13]}}, "undoped_seebeck_coefficient_microvolt_per_K": {"300 K": 30, "600 K": 43, "900 K": 30}, "undoped_seebeck_coefficient_with_scattering_by_density_of_states_microvolt_per_K": {"300 K": -43, "600 K": 49, "900 K": 33}, "undoped_seebeck_coefficient_by_axis_microvolt_per_K": {"best conducting": {"300 K": -72, "600 K": 18, "900 K": 39}, "second": {"300 K": 207, "600 K": 153, "900 K": 70}, "third": {"300 K": -24, "600 K": -87, "900 K": -47}}, "undoped_conductivity_over_relaxation_time_1e18_per_ohm_m_s": {"300 K": 0.071, "600 K": 0.94, "900 K": 2.9}, "undoped_conductivity_over_relaxation_time_by_axis_1e18_per_ohm_m_s": {"best conducting": {"300 K": 0.11, "600 K": 1.3, "900 K": 4.1}, "second": {"300 K": 0.073, "600 K": 0.94, "900 K": 2.7}, "third": {"300 K": 0.03, "600 K": 0.53, "900 K": 1.9}}, "undoped_carriers_of_each_sign_per_cm3": {"300 K": 4.3e+17, "600 K": 7.9e+18, "900 K": 3.2e+19}, "fermi_level_above_the_conduction_band_bottom_eV": {"300 K": [-0.05, 0.02, 0.1, 0.34], "600 K": [-0.08, -0.05, 0.07, 0.34], "900 K": [-0.08, -0.07, 0.03, 0.32]}, "conductivity_mass_in_electron_masses": {"300 K": [0.36, 0.4, 0.59, 0.88], "600 K": [0.57, 0.58, 0.65, 0.92], "900 K": [0.69, 0.7, 0.73, 0.97]}, "seebeck_mass_in_electron_masses": {"300 K": [0.49, 0.56, 0.98, 0.83], "600 K": [0.83, 0.85, 0.95, 0.86], "900 K": [0.92, 0.93, 0.95, 0.87]}, "highest_power_factor_over_relaxation_time_1e10_W_per_m_K2_s": {"300 K": 7.1, "600 K": 16, "900 K": 24}, "doping_at_that_power_factor_per_cm3": {"300 K": 1e+20, "600 K": 2e+20, "900 K": 4e+20}, "seebeck_coefficient_at_that_power_factor_microvolt_per_K": {"300 K": -110, "600 K": -141, "900 K": -138}, "gap_of_these_bands_eV": 0.15}, "ground_state": {"method": "r²SCAN+rVV10", "program": "dft", "energy_above_hull_meV_per_atom": 66, "magnetic_order": "none"}, "notes_on_the_results": {"notes": ["The undoped crystal's own electrons and holes change the coefficient by 10 μV/K or more up to 10¹⁸ per cm³ at 300 K, up to 10¹⁹ at 600 K and up to 10²⁰ at 900 K, and the second set's often at heavier doping and lower temperature too. Those values, of which some even have their sign reversed, hang on the gap, and on giving electrons and holes the same relaxation time. r²SCAN usually makes a gap too narrow. HSE06 gives these bands a gap of 0.30 eV.", "The bands have a gap of 0.15 eV, against a gap of 0.54 eV without spin–orbit coupling.", "Within 0.3 eV of their bottom, the conduction bands have minima at the zone-boundary point k = (0.5, 0, −0.5) (one valley) and at a point near k = (0.5, 0.23, −0.5) (2 valleys, 0.21 eV higher). Here k is in the reciprocal axes of the conventional cell. Valleys with a barrier of under 15 meV between them count as one. Where two bands cross, the interpolation can make the crossing look like a valley.", "The sums count the calculated bands' states within 1.2 eV of the band edges, with BoltzTraP2's limit on the Fermi function's argument (fd._FD_XMAX) set to 60. For the second set, our script finds the mean squared velocity at each energy in bins of 0.005 meV, on up to eight randomly shifted k-meshes.", "BoltzTraP2 interpolated the bands from 1,359 k-points that symmetry leaves distinct, and misses further points near the edges by about 1 meV. The crystal's lattice planes lie up to 10.8 Å apart, so each k-point near a band edge was put on a line of 12 across the zone, at right angles to those planes. As a check, the sums were repeated with lines of half as many, and with a Fourier series that is smoother from one line to the next, and on a coarser mesh of the interpolated bands, each time with other random shifts. That changes the given tables of Seebeck coefficients and conductivities by 5% or less, with a coefficient's size taken as at least 86 μV/K and at most 500.", "The undoped values hang on the gap, and the coefficient above all on the assumption that electrons and holes have the same relaxation time. At 300 K the two sets disagree even in its sign, so the bands alone don't settle it."]}, "run_times": {"this_property": ["r²SCAN single point, 2 runs (10 atoms): 9 s (36 k-points) and 19 s (150 k-points) on 4 vCPUs (AMD EPYC).", "r²SCAN single point with band energies (10 atoms, 80 k-points, bands at 144 k-points): 12 s on 16 vCPUs (AMD EPYC).", "r²SCAN single point with band energies (10 atoms, 80 k-points, bands at 42 k-points): 21 s on 4 vCPUs (AMD EPYC).", "r²SCAN+SOC single point with band energies, 4 runs (10 atoms, 72 k-points): from 15 s (bands at 28 k-points) to 95 s (bands at 158 k-points) on 16 vCPUs, summing to 3.0 min.", "r²SCAN+SOC single point with band energies, 4 runs (10 atoms, 72 k-points): from 72 s to 1.9 min (both of those: bands at 233 k-points) on 16 vCPUs (Intel Xeon), summing to 6.4 min.", "BoltzTraP2, band interpolation and Boltzmann transport, 4 runs (10 atoms, 8 bands): from 35 s to 83 s (both of those: 1,359 irreducible k-points) on 4 vCPUs (AMD EPYC), summing to 4.0 min.", "BoltzTraP2, band interpolation and search for valleys (10 atoms, 8 bands, 434 irreducible k-points): 11 s on 4 vCPUs (AMD EPYC).", "Together these used 2.9 vCPU-hours."]}}